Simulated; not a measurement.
{"formula": "Ba3AuAl4", "space_group": "Pmmn", "property": "optical response and colour of a metal", "method": {"name": "r²SCAN", "program": "dft", "known_error": "In our tests on 21 metals, its reflectance near 633 nm missed the measured one by 4 percentage points in the median, but by 19 to 28 in copper, TiN and AuAl₂, and in an earlier test by 38 in VN."}, "notes": ["The spectrum is that of independent particles, without local fields or spin–orbit coupling. The free electrons' damping isn't calculated, but taken as 0.1 eV. The transitions between bands are smeared by 0.1 eV, and their lifetimes, which would smooth peaks and dips, are left out.", "A reflectance is a flat surface's at normal incidence, and the colour is that of its mirror reflection in daylight. They and ε are means over polarisations. The film is free-standing and has that mean ε, and the sunlight is AM1.5G. The sphere is far smaller than the wavelength, and a value for a range is a mean over photon energy.", "The lowest plasmon is taken as the first energy at which ε₁ rises through zero with an ε₂ under 2, or under 5 if that zero is sharp. The strongest peak of energy loss can lie far higher. Over 8 eV ε₁ often grazes zero, so the plasmon can be many eV wide, and another zero could have counted. Its energy hasn't been tested against measurement."], "structure": {"origin_choice": 2, "cell": {"a": 6.194, "b": 12.891, "c": 6.384}, "sites": [["Ba", "2a", 0.25, 0.25, 0.0195], ["Ba", "4e", 0.25, 0.5058, 0.6892], ["Au", "2b", 0.25, 0.75, 0.8233], ["Al", "4e", 0.25, 0.6433, 0.1879], ["Al", "4f", 0.5145, 0.25, 0.5254]], "relaxed_in": "r²SCAN", "starting_structure": "a calculated one from the Alexandria database"}, "values": {"unscreened_plasma_energy_of_free_electrons_eV": 2.11, "least_unscreened_plasma_energy_over_polarisations_eV": 0.75, "polarisation_of_plasmon_and_onset": "along a", "lowest_plasmon_eV": 10.18, "interband_onset_eV": null, "reflectance_percent": {"450 nm": 48, "550 nm": 49, "633 nm": 51, "650 nm": 51}, "permittivity_at_633_nm": {"ε1": 0.9, "ε2": 18}, "interband_ε2": {"0.5 eV": 30, "0.75 eV": 25, "1 eV": 26, "1.25 eV": 25, "1.5 eV": 20, "2 eV": 17, "3 eV": 10, "5 eV": 4.6}, "colour_CIELAB": {"L*": 76, "a*": 1, "b*": 2, "C*": 2}, "sunlight_absorbed_by_an_opaque_piece_percent": 48, "daylight_through_a_10_nm_film_percent": 30, "width_of_hyperbolic_range_eV": 0.0, "absorption_of_a_small_sphere_in_water_um2_per_um3": {"400 to 700 nm": 20, "700 to 1350 nm": 5.8}, "mean_interband_ε2_from_800_to_2500_nm": 24}, "ground_state": {"method": "r²SCAN", "program": "dft", "energy_above_hull_meV_per_atom": 65, "magnetic_order": "none"}, "notes_on_the_results": {"notes": ["The free electrons' plasma energy is 2.11 eV (3.0 along a, 0.8 along b and 1.9 along c). The plasmon is given for light polarised along a, where the crystal conducts best. That polarisation's ε₁ first rises through zero at 0.63 eV, but with an ε₂ of 26 that is too damped to count as a plasmon. The lowest zero that is sharp, or has little loss, is the plasmon at 10.18 eV.", "For light polarised along a, the ε₂ of the transitions between bands is already over 1 at 0.3 eV, the lowest energy that is looked at, so no onset is given. A clear window, in which it stays under 1 just above the plasmon, is looked for only where the plasmon lies under 5 eV.", "At 633 nm, by axis, ε is −2.3 + 13i along a, 1.7 + 20i along b and 3.4 + 19i along c.", "The absorption of a small sphere of it in water has no strong, clear peak between 0.5 and 5 eV, but rises to 113 μm² per μm³ by 5 eV. The sphere's plasmon needs ε₁ near −3.5 and a small ε₂.", "From 1.33 eV to 2.22 eV, ε₁ is negative for one polarisation and positive for another, and that is the widest of several such stretches. But to count as hyperbolic it has to be larger in size than ε₂ in both, and no such range is 0.05 eV wide. Within that stretch it comes nearest at 1.84 eV, where ε is −2.9 + 15i along a, 2.8 + 19i along b and 5.3 + 20i along c."]}, "run_times": {"this_property": ["r²SCAN single point with independent-particle optics (16 atoms, 144 k-points, 72-point k-mesh for the optics, 228 bands, k·p interpolation between the k-points): 79 s on 16 vCPUs (AMD EPYC)."]}}